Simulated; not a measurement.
{"formula": "Na2La(CO3)(PO4)", "space_group": "P2_1/m", "property": "electric field gradients and quadrupole couplings", "method": {"name": "r²SCAN", "program": "dft", "known_error": "In our tests on 74 crystals, 83 quadrupole couplings of various elements lay typically 10% from the measured ones, and within 25% four times in five, though small ones can be far off."}, "notes": ["The gradients are for atoms at rest. Vzz is the tensor's principal value of largest size. A coupling is the size of eQVzz/h, for the isotope's tabulated quadrupole moment Q (Stone, IAEA, INDC(NDS)-0833, 2021). A site's number counts its element's sites in the structure's order.", "The remaining notes are on the crystal's structure and ground state.", "The gap in r²SCAN is typically 20 to 30% too narrow, by our tests."], "caution": "Some of these results are doubtful; see the notes after them.", "values": {"sites": {"Na": {"Vzz_1e21_V_per_m2": -1.13, "asymmetry": 0.3, "Vzz_axis": "at 42° to its shortest bond (to O)", "isotope": "23Na", "quadrupole_coupling_size_MHz": 2.84, "highest_NQR_line_MHz": 1.44}, "La": {"Vzz_1e21_V_per_m2": 4.88, "asymmetry": 0.88, "isotope": "139La", "quadrupole_coupling_size_MHz": 24.3, "highest_NQR_line_MHz": 4.78}, "C": {"Vzz_1e21_V_per_m2": 3.21, "asymmetry": 0.27}, "P": {"Vzz_1e21_V_per_m2": -1.64, "asymmetry": 0.73}, "O1": {"Vzz_1e21_V_per_m2": 11.6, "asymmetry": 0.77, "isotope": "17O", "quadrupole_coupling_size_MHz": 7.18, "highest_NQR_line_MHz": 1.97}, "O2": {"Vzz_1e21_V_per_m2": -13.1, "asymmetry": 0.7, "isotope": "17O", "quadrupole_coupling_size_MHz": 8.11, "highest_NQR_line_MHz": 2.25}, "O3": {"Vzz_1e21_V_per_m2": 7.24, "asymmetry": 0.08, "isotope": "17O", "quadrupole_coupling_size_MHz": 4.48, "highest_NQR_line_MHz": 1.34}, "O4": {"Vzz_1e21_V_per_m2": 11.3, "asymmetry": 0.81, "isotope": "17O", "quadrupole_coupling_size_MHz": 6.97, "highest_NQR_line_MHz": 1.9}, "O5": {"Vzz_1e21_V_per_m2": 6.55, "asymmetry": 0.28, "isotope": "17O", "quadrupole_coupling_size_MHz": 4.05, "highest_NQR_line_MHz": 1.2}, "O6": {"Vzz_1e21_V_per_m2": 7.81, "asymmetry": 0.27, "isotope": "17O", "quadrupole_coupling_size_MHz": 4.83, "highest_NQR_line_MHz": 1.43}}}, "structure": {"cell": {"a": 5.199, "b": 7.08, "c": 9.427, "beta": 88.92}, "sites": [["Na", "4f", 0.2612, 0.0081, 0.1928], ["La", "2e", 0.2098, 0.25, 0.5909], ["C", "2e", 0.2277, 0.25, 0.8998], ["P", "2e", 0.7252, 0.25, 0.3983], ["O", "2e", 0.0088, 0.25, 0.8358], ["O", "2e", 0.246, 0.25, 0.0322], ["O", "2e", 0.4491, 0.25, 0.3448], ["O", "2e", 0.4318, 0.25, 0.8157], ["O", "2e", 0.7025, 0.25, 0.5641], ["O", "4f", 0.1167, 0.5751, 0.645]], "relaxed_in": "r²SCAN", "starting_structure": "a calculated one from the Materials Project"}, "ground_state": {"method": "r²SCAN", "program": "dft", "energy_above_hull_meV_per_atom": 57, "magnetic_order": "none"}, "notes_on_the_results": {"notes": ["Where the asymmetry is near 1, Vzz's sign and axis say little."]}, "run_times": {"this_property": ["r²SCAN single point with electric field gradients (24 atoms, 120 k-points): 14 s on 16 vCPUs (Intel Xeon)."]}}